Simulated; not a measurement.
{"material": "β-Al₀.₅Ga₁.₅O₃/β-Al₁.₅In₀.₂₅Ga₀.₂₅O₃ on β-Ga₂O₃(−201)", "family": "junctions of β-Ga₂O₃'s alloys", "design": {"substrate": "beta-Ga2O3", "face": "-201", "first": "beta-Al0.5Ga1.5O3", "second": "beta-Al1.5In0.25Ga0.25O3"}, "junction": "β-Al₀.₅Ga₁.₅O₃/β-Al₁.₅In₀.₂₅Ga₀.₂₅O₃ on β-Ga₂O₃(−201)", "structure": "β-gallia", "substrate": "β-Ga₂O₃", "face": "(−201)", "method": {"program": "dft", "version": "0.2.0 for most permittivities and relaxations of superlattices", "settings": "PAW at 520 eV. Each layer is relaxed in r²SCAN as a strained bulk crystal. Its band edges are those of a dielectric-dependent hybrid, which is PBE0 with its share of exact exchange set once to the inverse of the layer's electronic permittivity in r²SCAN. r²SCAN adds the shifts from a finer k-mesh and from spin–orbit coupling. The potentials at the atoms of an r²SCAN superlattice line up the two layers, whose middles are held while the interfaces relax, and the barriers are the mean of its two interfaces'."}, "check_against_measurements": {"summary": "The barrier for electrons was compared with 10 measured junctions of β-(Al,Ga)₂O₃ on β-Ga₂O₃ (Bhuiyan et al., 2020, 2021 and 2023; Wakabayashi et al., 2018), each a valence offset from photoemission plus measured gaps, with up to 52% Al, which was rounded to eighths. Its mean error was 0.07 eV in a value and 0.12 eV in a change between two junctions, but nine of the ten come from one laboratory and are uncertain by 0.15 to 0.2 eV, and four are on (100), which isn't offered here since its calculated value depends by up to 0.2 eV on where the alloy's cell is cut. The barrier for holes, on which the type of alignment rests, failed its check, and the face's effect, alloys with In or more Al, other substrates and the gaps are unchecked.", "properties": {"barrier for electrons": {"bar": "met", "least_change_taken_as_resolved": "0.2 eV"}}, "failed": {"barrier for holes": "an error in a change of 0.133 eV, against a bar of 0.06 and 0.125 for predicting no change"}}, "warnings": "An alloy is one small ordered cell, the interfaces are undoped, and the atoms don't vibrate. Whether a layer could be grown, or would relax its strain, separate or take another structure, is untested.", "definitions": "The barrier for electrons is the second layer's conduction edge less the first's, and that for holes is the first's valence edge less the second's. Of the four methods, the last is the result, and the only one that the check against measurements speaks of. The substrate only sets the lattice in the plane. Strain is positive under tension, against a lattice that in an alloy is interpolated linearly between calculated ones.", "barriers_from_the_first_layer_into_the_second_eV": {"r²SCAN": {"electrons": 0.649, "holes": -0.09}, "HSE06": {"electrons": 0.575, "holes": -0.06}, "dielectric-dependent hybrid": {"electrons": 0.684, "holes": 0.16}, "that hybrid with spin–orbit coupling": {"electrons": 0.685, "holes": 0.16}}, "calculated_alignment": "straddling (type I)", "layers": [{"material": "β-Al₀.₅Ga₁.₅O₃", "is_an_ordered_model_of_an_alloy": true, "strains_along_the_cell_vectors_in_the_plane_percent": [0.95, 1.06], "principal_strains_in_the_plane_percent": [0.95, 1.06], "strain_along_the_growth_percent": -0.75, "mean_bonds_A": {"Al–O": 1.952, "Ga–O": 2.0, "Ga–O in tetrahedra": 1.849}, "electronic_permittivity_r2scan": 3.57, "share_of_exact_exchange": 0.28, "orbitals_of_the_edges_r2scan": {"valence": {"O 2p": 0.984, "Ga 3d": 0.01}, "conduction": {"O 2s": 0.305, "O 2p": 0.045, "Al 3s": 0.078, "Ga 4s": 0.562, "Ga 4p": 0.009}}, "gap_eV": {"r²SCAN": 3.244, "HSE06": 4.371, "dielectric-dependent hybrid": 5.409, "that hybrid with spin–orbit coupling": 5.409}, "structure_before_relaxing_A": {"symbols": ["O", "O", "O", "O", "O", "O", "O", "O", "O", "O", "O", "O", "Al", "Ga", "Al", "Ga", "Ga", "Ga", "Ga", "Ga"], "cell": [[14.736743, 0.0, 0.0], [0.0, 3.039, 0.0], [3.377972, 0.0, 4.624077]], "positions": [[3.282477, 0.0, 1.003425], [10.650848, 1.5195, 1.003425], [13.048335, 0.0, 1.017297], [5.679963, 1.5195, 1.017297], [8.204587, 0.0, 1.22538], [15.572959, 1.5195, 1.22538], [9.910128, 0.0, 3.398696], [2.541756, 1.5195, 3.398696], [5.066381, 0.0, 3.60678], [12.434753, 1.5195, 3.60678], [14.832239, 0.0, 3.620652], [7.463867, 1.5195, 3.620652], [5.030761, 0.0, 0.027744], [12.399132, 1.5195, 0.027744], [13.083955, 0.0, 4.596332], [5.715583, 1.5195, 4.596332], [14.710956, 0.0, 1.78027], [7.342584, 1.5195, 1.78027], [3.40376, 0.0, 2.843807], [10.772131, 1.5195, 2.843807]]}, "structure_after_relaxing_A": {"symbols": ["O", "O", "O", "O", "O", "O", "O", "O", "O", "O", "O", "O", "Al", "Ga", "Al", "Ga", "Ga", "Ga", "Ga", "Ga"], "cell": [[14.736743, 0.0, 0.0], [0.0, 3.039, 0.0], [3.438344, 0.0, 4.616815]], "positions": [[3.378862, -0.0, 0.982559], [10.616387, 1.5195, 1.002012], [13.048662, 0.0, 1.018522], [5.714154, 1.5195, 0.951101], [8.254055, -0.0, 1.183468], [15.601822, 1.5195, 1.215454], [9.921033, 0.0, 3.433347], [2.573265, 1.5195, 3.401361], [5.126425, -0.0, 3.598293], [12.460933, 1.5195, 3.665714], [14.796225, 0.0, 3.634257], [7.5587, 1.5195, 3.614803], [5.054068, 0.0, 0.006472], [12.36268, 1.5195, 0.022532], [13.121019, -0.0, 4.610343], [5.812408, 1.5195, 4.594283], [14.721225, 0.0, 1.770674], [7.374949, 1.5195, 1.746745], [3.453862, -0.0, 2.846142], [10.800138, 1.5195, 2.87007]]}}, {"material": "β-Al₁.₅In₀.₂₅Ga₀.₂₅O₃", "is_an_ordered_model_of_an_alloy": true, "strains_along_the_cell_vectors_in_the_plane_percent": [1.06, 1.67], "principal_strains_in_the_plane_percent": [1.06, 1.67], "strain_along_the_growth_percent": -0.96, "mean_bonds_A": {"In–O": 2.138, "Al–O": 1.962, "Al–O in tetrahedra": 1.785, "Ga–O in tetrahedra": 1.833}, "electronic_permittivity_r2scan": 3.22, "share_of_exact_exchange": 0.311, "orbitals_of_the_edges_r2scan": {"valence": {"O 2p": 0.978, "Al 3p": 0.014}, "conduction": {"O 2s": 0.277, "O 2p": 0.114, "In 5s": 0.217, "Al 3s": 0.205, "Al 3p": 0.02, "Ga 4s": 0.161}}, "gap_eV": {"r²SCAN": 3.802, "HSE06": 4.886, "dielectric-dependent hybrid": 6.253, "that hybrid with spin–orbit coupling": 6.254}, "structure_before_relaxing_A": {"symbols": ["O", "O", "O", "O", "O", "O", "O", "O", "O", "O", "O", "O", "In", "Al", "Al", "Al", "Al", "Ga", "Al", "Al"], "cell": [[14.736743, 0.0, 0.0], [0.0, 3.039, 0.0], [3.350429, 0.0, 4.577417]], "positions": [[3.2765, 0.0, 0.9933], [10.644872, 1.5195, 0.9933], [13.042275, 0.0, 1.007032], [5.673904, 1.5195, 1.007032], [8.197289, 0.0, 1.213016], [15.56566, 1.5195, 1.213016], [9.889884, 0.0, 3.364402], [2.521513, 1.5195, 3.364402], [5.044898, 0.0, 3.570385], [12.413269, 1.5195, 3.570385], [14.810673, 0.0, 3.584118], [7.442301, 1.5195, 3.584118], [5.030595, 0.0, 0.027465], [12.398967, 1.5195, 0.027465], [13.056577, 0.0, 4.549953], [5.688206, 1.5195, 4.549953], [14.700352, 0.0, 1.762306], [7.33198, 1.5195, 1.762306], [3.386821, 0.0, 2.815112], [10.755193, 1.5195, 2.815112]]}, "structure_after_relaxing_A": {"symbols": ["O", "O", "O", "O", "O", "O", "O", "O", "O", "O", "O", "O", "In", "Al", "Al", "Al", "Al", "Ga", "Al", "Al"], "cell": [[14.736743, 0.0, 0.0], [0.0, 3.039, 0.0], [3.440935, 0.0, 4.570713]], "positions": [[3.084314, -0.0, 1.064401], [10.788732, 1.5195, 0.976415], [13.104851, 0.0, 0.944499], [5.784194, 1.5195, 1.119047], [8.404856, 0.0, 1.213363], [15.464205, 1.5195, 1.242349], [10.227265, 0.0, 3.27485], [2.532808, 1.5195, 3.361955], [4.88641, -0.0, 3.668594], [12.555547, 1.5195, 3.623515], [14.881573, 0.0, 3.546392], [7.290016, 1.5195, 3.538055], [5.007971, -0.0, -0.038452], [12.420616, 1.5195, -0.009741], [13.264248, 0.0, 4.544385], [5.58575, 1.5195, 4.584076], [14.69532, -0.0, 1.741834], [7.486355, 1.5195, 1.688648], [3.307536, -0.0, 2.854446], [11.004213, 1.5195, 2.7685]]}}], "superlattice": {"thicknesses_A": {"β-Al₀.₅Ga₁.₅O₃": 13.9, "β-Al₁.₅In₀.₂₅Ga₀.₂₅O₃": 13.7}, "atoms_held": [1, 4, 7, 10, 13, 16, 19, 22, 25, 28, 31, 34, 37, 40, 43, 46, 49, 52, 55, 58, 61, 64, 67, 70, 73, 76, 79, 82, 85, 88, 91, 94, 97, 100, 103, 106, 109, 112, 115, 118], "structure_before_relaxing_A": {"symbols": ["O", "O", "O", "O", "O", "O", "O", "O", "O", "O", "O", "O", "O", "O", "O", "O", "O", "O", "O", "O", "O", "O", "O", "O", "O", "O", "O", "O", "O", "O", "O", "O", "O", "O", "O", "O", "Al", "Al", "Al", "Ga", "Ga", "Ga", "Al", "Al", "Al", "Ga", "Ga", "Ga", "Ga", "Ga", "Ga", "Ga", "Ga", "Ga", "Ga", "Ga", "Ga", "Ga", "Ga", "Ga", "O", "O", "O", "O", "O", "O", "O", "O", "O", "O", "O", "O", "O", "O", "O", "O", "O", "O", "O", "O", "O", "O", "O", "O", "O", "O", "O", "O", "O", "O", "O", "O", "O", "O", "O", "O", "In", "In", "In", "Al", "Al", "Al", "Al", "Al", "Al", "Al", "Al", "Al", "Al", "Al", "Al", "Ga", "Ga", "Ga", "Al", "Al", "Al", "Al", "Al", "Al"], "cell": [[14.736743, 0.0, 0.0], [0.0, 3.039, 0.0], [5.901094, 0.0, 27.562584]], "positions": [[3.378862, 0.0, 0.982559], [6.817206, 0.0, 5.599374], [10.25555, 0.0, 10.216189], [10.616387, 1.5195, 1.002012], [14.054731, 1.5195, 5.618827], [2.756332, 1.5195, 10.235642], [13.048662, 0.0, 1.018522], [1.750263, 0.0, 5.635337], [5.188607, 0.0, 10.252152], [5.714154, 1.5195, 0.951101], [9.152498, 1.5195, 5.567916], [12.590842, 1.5195, 10.184731], [8.254055, 0.0, 1.183468], [11.692399, 0.0, 5.800283], [15.130743, 0.0, 10.417098], [0.865079, 1.5195, 1.215454], [4.303423, 1.5195, 5.832269], [7.741767, 1.5195, 10.449084], [9.921033, 0.0, 3.433347], [13.359377, 0.0, 8.050162], [16.797721, 0.0, 12.666977], [2.573265, 1.5195, 3.401361], [6.011609, 1.5195, 8.018176], [9.449953, 1.5195, 12.634991], [5.126425, 0.0, 3.598293], [8.564769, 0.0, 8.215108], [12.003113, 0.0, 12.831923], [12.460933, 1.5195, 3.665714], [15.899277, 1.5195, 8.282529], [4.600878, 1.5195, 12.899344], [14.796225, 0.0, 3.634257], [3.497826, 0.0, 8.251072], [6.93617, 0.0, 12.867887], [7.5587, 1.5195, 3.614803], [10.997044, 1.5195, 8.231618], [14.435388, 1.5195, 12.848433], [5.054068, 0.0, 0.006472], [8.492412, 0.0, 4.623287], [11.930756, 0.0, 9.240102], [12.36268, 1.5195, 0.022532], [1.064281, 1.5195, 4.639347], [4.502625, 1.5195, 9.256162], [13.121019, 0.0, 4.610343], [16.559363, 0.0, 9.227158], [5.260964, 0.0, 13.843973], [5.812408, 1.5195, 4.594283], [9.250752, 1.5195, 9.211098], [12.689096, 1.5195, 13.827913], [14.721225, 0.0, 1.770674], [3.422826, 0.0, 6.387489], [6.86117, 0.0, 11.004304], [7.374949, 1.5195, 1.746745], [10.813293, 1.5195, 6.36356], [14.251637, 1.5195, 10.980375], [3.453862, 0.0, 2.846142], [6.892206, 0.0, 7.462957], [10.33055, 0.0, 12.079772], [10.800138, 1.5195, 2.87007], [14.238482, 1.5195, 7.486885], [2.940083, 1.5195, 12.1037], [13.399346, 0.0, 14.914846], [16.840281, 0.0, 19.485559], [5.544473, 0.0, 24.056272], [6.367021, 1.5195, 14.82686], [9.807956, 1.5195, 19.397573], [13.248891, 1.5195, 23.968286], [8.68314, 0.0, 14.794944], [12.124075, 0.0, 19.365657], [15.56501, 0.0, 23.93637], [16.099226, 1.5195, 14.969492], [4.803418, 1.5195, 19.540205], [8.244353, 1.5195, 24.110918], [3.983145, 0.0, 15.063808], [7.42408, 0.0, 19.634521], [10.865015, 0.0, 24.205234], [11.042494, 1.5195, 15.092794], [14.483429, 1.5195, 19.663507], [17.924364, 1.5195, 24.23422], [5.805554, 0.0, 17.125295], [9.246489, 0.0, 21.696008], [12.687424, 0.0, 26.266721], [12.84784, 1.5195, 17.2124], [16.288775, 1.5195, 21.783113], [19.72971, 1.5195, 26.353826], [15.201442, 0.0, 17.519039], [18.642377, 0.0, 22.089752], [7.346569, 0.0, 26.660465], [8.133836, 1.5195, 17.47396], [11.574771, 1.5195, 22.044673], [15.015706, 1.5195, 26.615386], [10.459862, 0.0, 17.396837], [13.900797, 0.0, 21.96755], [17.341732, 0.0, 26.538263], [17.605048, 1.5195, 17.3885], [6.30924, 1.5195, 21.959213], [9.750175, 1.5195, 26.529926], [15.323003, 0.0, 13.811993], [4.027195, 0.0, 18.382706], [7.46813, 0.0, 22.953419], [7.998905, 1.5195, 13.840704], [11.43984, 1.5195, 18.411417], [14.880775, 1.5195, 22.98213], [8.842537, 0.0, 18.39483], [12.283472, 0.0, 22.965543], [15.724407, 0.0, 27.536256], [15.900782, 1.5195, 18.434521], [19.341717, 1.5195, 23.005234], [2.144815, 1.5195, 0.013363], [10.273609, 0.0, 15.592279], [13.714544, 0.0, 20.162992], [17.155479, 0.0, 24.733705], [17.801387, 1.5195, 15.539093], [6.505579, 1.5195, 20.109806], [9.946514, 1.5195, 24.680519], [13.622568, 0.0, 16.704891], [17.063503, 0.0, 21.275604], [5.767695, 0.0, 25.846317], [6.582502, 1.5195, 16.618945], [10.023437, 1.5195, 21.189658], [13.464372, 1.5195, 25.760371]]}, "structure_after_relaxing_A": {"symbols": ["O", "O", "O", "O", "O", "O", "O", "O", "O", "O", "O", "O", "O", "O", "O", "O", "O", "O", "O", "O", "O", "O", "O", "O", "O", "O", "O", "O", "O", "O", "O", "O", "O", "O", "O", "O", "Al", "Al", "Al", "Ga", "Ga", "Ga", "Al", "Al", "Al", "Ga", "Ga", "Ga", "Ga", "Ga", "Ga", "Ga", "Ga", "Ga", "Ga", "Ga", "Ga", "Ga", "Ga", "Ga", "O", "O", "O", "O", "O", "O", "O", "O", "O", "O", "O", "O", "O", "O", "O", "O", "O", "O", "O", "O", "O", "O", "O", "O", "O", "O", "O", "O", "O", "O", "O", "O", "O", "O", "O", "O", "In", "In", "In", "Al", "Al", "Al", "Al", "Al", "Al", "Al", "Al", "Al", "Al", "Al", "Al", "Ga", "Ga", "Ga", "Al", "Al", "Al", "Al", "Al", "Al"], "cell": [[14.736743, 0.0, 0.0], [0.0, 3.039, 0.0], [5.901094, 0.0, 27.562584]], "positions": [[3.320492, 0.0, 0.939364], [6.817206, 0.0, 5.599374], [10.235483, 0.0, 10.214791], [10.614049, 1.5195, 0.975226], [14.054731, 1.5195, 5.618827], [2.775221, 1.5195, 10.194865], [13.058735, 0.0, 0.990759], [1.750263, 0.0, 5.635337], [5.172455, 0.0, 10.284995], [5.715143, 1.5195, 0.940222], [9.152498, 1.5195, 5.567916], [12.554899, 1.5195, 10.155917], [8.256821, 0.0, 1.189905], [11.692399, 0.0, 5.800283], [15.140739, 0.0, 10.439524], [0.915196, 1.5195, 1.206318], [4.303423, 1.5195, 5.832269], [7.719874, 1.5195, 10.430771], [9.920505, 0.0, 3.426991], [13.359377, 0.0, 8.050162], [17.063773, 0.0, 12.585669], [2.578422, 1.5195, 3.40679], [6.011609, 1.5195, 8.018176], [9.372838, 1.5195, 12.628018], [5.110081, 0.0, 3.580927], [8.564769, 0.0, 8.215108], [11.870985, 0.0, 12.896056], [12.450283, 1.5195, 3.661554], [15.899277, 1.5195, 8.282529], [4.775104, 1.5195, 12.92235], [14.794017, 0.0, 3.618654], [3.497826, 0.0, 8.251072], [7.059193, 0.0, 12.890129], [7.552594, 1.5195, 3.614935], [10.997044, 1.5195, 8.231618], [14.210444, 1.5195, 12.765799], [5.039784, 0.0, 0.008086], [8.492412, 0.0, 4.623287], [11.905143, 0.0, 9.215779], [12.357892, 1.5195, -0.012497], [1.064281, 1.5195, 4.639347], [4.508477, 1.5195, 9.226849], [13.117989, 0.0, 4.591634], [16.559363, 0.0, 9.227158], [5.42415, 0.0, 13.866999], [5.799217, 1.5195, 4.57513], [9.250752, 1.5195, 9.211098], [12.516179, 1.5195, 13.906806], [14.746459, 0.0, 1.738781], [3.422826, 0.0, 6.387489], [6.864694, 0.0, 11.029325], [7.378098, 1.5195, 1.744623], [10.813293, 1.5195, 6.36356], [14.208153, 1.5195, 10.909506], [3.432528, 0.0, 2.805219], [6.892206, 0.0, 7.462957], [10.248173, 0.0, 12.078515], [10.795071, 1.5195, 2.845314], [14.238482, 1.5195, 7.486885], [3.175886, 1.5195, 12.017144], [13.458782, 0.0, 14.957635], [16.840281, 0.0, 19.485559], [5.565966, 0.0, 24.060137], [6.374613, 1.5195, 14.859168], [9.807956, 1.5195, 19.397573], [13.224497, 1.5195, 24.012413], [8.679383, 0.0, 14.822056], [12.124075, 0.0, 19.365657], [15.571991, 0.0, 23.91472], [16.084786, 1.5195, 14.979749], [4.803418, 1.5195, 19.540205], [8.279171, 1.5195, 24.144503], [3.979775, 0.0, 15.066551], [7.42408, 0.0, 19.634521], [10.851194, 0.0, 24.162408], [11.00195, 1.5195, 15.117674], [14.483429, 1.5195, 19.663507], [17.938112, 1.5195, 24.249756], [5.810295, 0.0, 17.140126], [9.246489, 0.0, 21.696008], [12.430463, 0.0, 26.348692], [12.851143, 1.5195, 17.216553], [16.288775, 1.5195, 21.783113], [19.816724, 1.5195, 26.36492], [15.217507, 0.0, 17.538801], [18.642377, 0.0, 22.089752], [7.479032, 0.0, 26.612308], [8.147178, 1.5195, 17.479207], [11.574771, 1.5195, 22.044673], [14.846359, 1.5195, 26.606439], [10.465275, 0.0, 17.414879], [13.900797, 0.0, 21.96755], [17.221176, 0.0, 26.522185], [17.608938, 1.5195, 17.389635], [6.30924, 1.5195, 21.959213], [9.978896, 1.5195, 26.597855], [15.333851, 0.0, 13.794159], [4.027195, 0.0, 18.382706], [7.492332, 0.0, 22.975795], [8.008347, 1.5195, 13.876058], [11.43984, 1.5195, 18.411417], [14.875913, 1.5195, 23.006673], [8.847566, 0.0, 18.415843], [12.283472, 0.0, 22.965543], [15.564356, 0.0, 27.525551], [15.913657, 1.5195, 18.452596], [19.341717, 1.5195, 23.005234], [2.322513, 1.5195, -0.060108], [10.251882, 0.0, 15.628334], [13.714544, 0.0, 20.162992], [17.145862, 0.0, 24.718314], [17.787506, 1.5195, 15.538479], [6.505579, 1.5195, 20.109806], [9.993268, 1.5195, 24.73529], [13.644922, 0.0, 16.745287], [17.063503, 0.0, 21.275604], [5.855049, 0.0, 25.845351], [6.58819, 1.5195, 16.647697], [10.023437, 1.5195, 21.189658], [13.253284, 1.5195, 25.833161]]}}, "run_times": ["r²SCAN relaxation of a strained layer in the DFT code, 2 runs (20 atoms): 30 to 40 s each on 16 vCPUs (AMD EPYC, Intel Xeon).", "r²SCAN bands and permittivity of a strained layer in the DFT code, 2 runs (20 atoms): 42 to 51 s each on 16 vCPUs (AMD EPYC).", "r²SCAN, HSE06, dielectric-dependent hybrid and spin–orbit levels of a strained layer in the DFT code, 2 runs (20 atoms): 83 s each on 16 vCPUs (AMD EPYC).", "r²SCAN relaxation of the superlattice (120 atoms): 77 s on 16 vCPUs (AMD EPYC)."]}